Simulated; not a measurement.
{"formula": "ScZn2Al2", "space_group": "I4/mmm", "property": "relaxed structure and formation energy", "method": {"name": "r²SCAN", "program": "dft", "known_error": "On alloys and other crystals with few anions or none in our tests, it missed measured formation enthalpies by 0.05 eV per atom and volumes by 1.5% on average. Its competing phases and elements may have used any of our builds. Put on one zero, their energies agreed within 0.13 meV per atom in nine of ten, but about one magnetic run in fifty ended in another state."}, "notes": ["A learned potential took the relaxation's first steps, and DFT finished it. No distortion of lower symmetry was looked for, except any that an order of spins or orbitals brings, so the crystal may be unstable against one.", "The hull is built from a list of measured and predicted phases of these elements, in the same method. Most of those were relaxed by a learned potential and then loosely by DFT, which in a few left the potential's cell as it was.", "In our tests the cohesive energies of 22 transition metals missed by 0.4 eV per atom on average, and a compound carries its elements' errors in proportion.", "The states at the Fermi level are averaged over about 0.1 eV.", "The formation energy is relative to hcp Sc (ferromagnetic in r²SCAN, unlike the real metal; the moments lower that metal by about 40 meV per Sc atom), hcp Zn and fcc Al.", "Our list of phases has no other structure of this formula, so none was compared."], "structure": {"cell": {"a": 3.936, "c": 10.995}, "sites": [["Sc", "2a", 0, 0, 0], ["Zn", "4e", 0, 0, 0.3948], ["Al", "4d", 0, 0.5, 0.25]], "relaxed_in": "r²SCAN", "before_relaxation": {"source": "a calculated one from the Open Quantum Materials Database", "space_group": "I4/mmm", "cell": {"a": 3.962, "c": 11.006}, "sites": [["Sc", "2a", 0, 0, 0], ["Zn", "4e", 0, 0, 0.3943], ["Al", "4d", 0, 0.5, 0.25]]}}, "values": {"formation_energy_eV_per_atom": -0.322, "energy_above_hull_meV_per_atom": 57, "cohesive_energy_eV_per_atom": 3.15, "band_gap_eV": 0.0, "states_at_fermi_level_per_eV_per_atom": 0.26, "unenhanced_sommerfeld_coefficient_mJ_per_K2_per_mol_of_atoms": 0.61, "density_g_per_cm3": 4.48, "volume_Å3_per_atom": 17.04, "magnetic_order": "none", "dimensions_of_bonding": 3, "is_polar": false, "nearest_neighbours_Å": {"Zn–Zn": 2.31, "Zn–Al": 2.53, "Sc–Zn": 3.01}, "neighbours": {"Sc": "8 Zn at 3.01 Å and 8 Al at 3.38 Å", "Zn": "1 Zn at 2.31 Å, 4 Al at 2.53 Å and 4 Sc at 3.01 Å", "Al": "4 Zn at 2.53 Å, 4 Al at 2.78 Å and 4 Sc at 3.38 Å [distorted cuboctahedron]"}, "shortest_distances_of_other_pairs_Å": {"Sc–Sc": 3.94}, "lowest_mixture_of_other_formulas": [{"formula": "Sc2ZnAl5", "space_group": "Pbam", "share_of_atoms": 0.64, "formation_energy_eV_per_atom": -0.47, "structure_is_by_analogy": true}, {"formula": "Sc2Zn17", "space_group": "R-3m", "share_of_atoms": 0.313, "formation_energy_eV_per_atom": -0.212, "structure_is_by_analogy": true}, {"formula": "Sc3Zn17", "space_group": "Im-3", "share_of_atoms": 0.047, "formation_energy_eV_per_atom": -0.263, "structure_is_from": "the Materials Project"}], "energy_above_that_mixture_meV_per_atom": 57}, "notes_on_the_results": {"notes": ["No lower state came from starting with parallel or opposed spins."]}, "run_times": {"relaxation_and_ground_state": ["The learned potential PET-MAD, first guess at the structure, which DFT may not use (5 atoms): 13 s on 4 vCPUs (AMD EPYC).", "r²SCAN single point, 10 runs: from 5 s (5 atoms, 400 k-points, light settings) to 14 s (10 atoms, 200 k-points, spin-polarised, light settings) on 4 vCPUs, summing to 83 s.", "r²SCAN single point (10 atoms, 288 k-points, spin-polarised, light settings): 9 s on 16 vCPUs (AMD EPYC).", "r²SCAN relaxation, 2 runs (5 atoms): 10 s (512 k-points, 5 steps) and 14 s (972 k-points, 3 steps) on 4 vCPUs (AMD EPYC).", "r²SCAN single point with band energies (5 atoms, 512 k-points, bands at 210 k-points): 11 s on 4 vCPUs (AMD EPYC).", "Together these used 11 vCPU-minutes."]}}